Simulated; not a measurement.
{"formula": "Y3MgAg2", "space_group": "P4/mmm", "property": "plasma frequency and Fermi velocity", "method": {"name": "r²SCAN", "program": "The DFT code and BoltzTraP2 26.3.1", "known_error": "In our tests on 28 metals, its plasma frequencies missed the measured ones by 13% in the median and were mostly too high, most of all in the magnets Fe and FeSn, at 1.7 and 2.6 times the measured."}, "notes": ["BoltzTraP2 interpolated the bands from 355 irreducible k-points. The sums over the Fermi surface are at 300 K, without spin–orbit coupling. The plasma frequency is Drude's, unscreened. All electrons are taken to have one mean free path λ, which isn't calculated. Correlations that make electrons heavier are left out."], "structure": {"cell": {"a": 3.652, "c": 11.309}, "sites": [["Y", "1a", 0, 0, 0], ["Y", "2g", 0, 0, 0.3173], ["Mg", "1d", 0.5, 0.5, 0.5], ["Ag", "2h", 0.5, 0.5, 0.165]], "relaxed_in": "r²SCAN", "starting_structure": "a calculated one from the Alexandria database"}, "values": {"plasma_frequency_eV": 3.84, "rms_fermi_velocity_1e5_m_per_s": 4.23, "resistivity_times_mean_free_path_1e-16_ohm_m2": 15.0, "lowest_plasma_frequency_eV": 3.58, "highest_plasma_frequency_eV": 3.96, "resistivity_times_mean_free_path_along_best_axis_1e-16_ohm_m2": 14.6, "resistivity_times_mean_free_path_along_worst_axis_1e-16_ohm_m2": 16.0}, "ground_state": {"method": "r²SCAN", "program": "dft", "energy_above_hull_meV_per_atom": 9, "magnetic_order": "none"}, "notes_on_the_results": {"notes": ["The plasma frequency is 3.96 eV in the ab plane and 3.58 along c, with a root mean square of 3.84. On their own k-mesh, these sums have 0.79 states per eV and atom at the Fermi level.", "The resistivity times λ is 14.6 × 10⁻¹⁶ Ω m² in the ab plane and 16.0 along c, with a harmonic mean of 15.0."]}, "run_times": {"this_property": ["r²SCAN single point with band energies, 2 runs (6 atoms, 288 k-points): 10 s (bands at 60 k-points) and 14 s (bands at 140 k-points) on 4 vCPUs (AMD EPYC).", "r²SCAN single point with band energies, 3 runs (6 atoms, 288 k-points): from 10 s to 12 s (both of those: bands at 320 k-points) on 16 vCPUs (AMD EPYC), summing to 32 s.", "BoltzTraP2, band interpolation and Boltzmann transport, 3 runs (6 atoms): from 5 s (5 bands, 60 irreducible k-points) to 5 s (6 bands, 355 irreducible k-points) on 4 vCPUs (AMD EPYC), summing to 15 s.", "Together these used 11 vCPU-minutes."]}}